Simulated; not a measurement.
{"formula": "Ba3PdP4", "space_group": "Immm", "property": "band gap", "method": {"name": "HSE06, without phonons or spin–orbit coupling", "program": "dft", "known_error": "In our tests HSE06 closed several narrow gaps, of up to 0.3 eV, and an optical one of 0.75 eV. A zero can also be false where the real crystal has a lower symmetry."}, "structure": {"cell": {"a": 5.023, "b": 5.484, "c": 15.839}, "sites": [["Ba", "2a", 0, 0, 0], ["Ba", "4j", 0.5, 0, 0.3097], ["Pd", "2c", 0.5, 0.5, 0], ["P", "8l", 0, 0.2961, 0.3859]], "relaxed_in": "r²SCAN+rVV10", "starting_structure": "a calculated one from the Alexandria database"}, "values": {"band_gap_eV": 0.0}, "ground_state": {"method": "r²SCAN+rVV10", "program": "dft", "energy_above_hull_meV_per_atom": 72, "band_gap_eV": 0.0, "magnetic_order": "none"}, "notes_on_the_results": {"notes": ["The bands touch, cross or nearly do, so any gap is under 0.05 eV.", "The band edges aren't followed once the gap has closed, so how far the bands overlap or have crossed is unknown."]}, "run_times": {"this_property": ["HSE06 single point with band energies, 3 runs (8 atoms, 72 k-points): from 17 s (bands at 8 k-points) to 19 s (bands at 10 k-points) on 16 vCPUs (AMD EPYC), summing to 54 s."]}}